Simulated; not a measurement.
{"formula": "Y6MnGa2", "space_group": "P-62m", "property": "plasma frequency and Fermi velocity", "method": {"name": "r²SCAN", "program": "The DFT code and BoltzTraP2 26.3.1", "known_error": "In our tests on 28 metals, its plasma frequencies missed the measured ones by 13% in the median and were mostly too high, most of all in the magnets Fe and FeSn, at 1.7 and 2.6 times the measured."}, "notes": ["BoltzTraP2 interpolated the bands from 90 irreducible k-points. The sums over the Fermi surface are at 300 K, without spin–orbit coupling. The plasma frequency is Drude's, unscreened. All electrons are taken to have one mean free path λ, which isn't calculated. Correlations that make electrons heavier are left out.", "These are the figures of the magnetic order that is given, and can change much with that order.", "The remaining notes are on the crystal's structure and ground state.", "r²SCAN can give a metal moments that are too large, or that the real one lacks, and can choose the wrong order."], "caution": "Some of these results are doubtful; see the notes after them.", "values": {"plasma_frequency_eV": 2.48, "rms_fermi_velocity_1e5_m_per_s": 3.09, "resistivity_times_mean_free_path_1e-16_ohm_m2": 27.2, "lowest_plasma_frequency_eV": 1.17, "highest_plasma_frequency_eV": 3.97, "resistivity_times_mean_free_path_along_best_axis_1e-16_ohm_m2": 11.4, "resistivity_times_mean_free_path_along_worst_axis_1e-16_ohm_m2": 89.6, "spin_polarisation_of_current_percent": 1}, "structure": {"cell": {"a": 8.398, "c": 3.964}, "sites": [["Y", "3f", 0.4039, 0, 0], ["Y", "3g", 0.7406, 0, 0.5], ["Mn", "1a", 0, 0, 0], ["Ga", "2d", "1/3", "2/3", 0.5]], "relaxed_in": "r²SCAN", "starting_structure": "a calculated one from the Alexandria database"}, "ground_state": {"method": "r²SCAN", "program": "dft", "energy_above_hull_meV_per_atom": 61, "magnetic_order": "ferrimagnetic"}, "notes_on_the_results": {"notes": ["The plasma frequency is 1.17 eV in the ab plane and 3.97 along c, with a root mean square of 2.48.", "The resistivity times λ is 89.6 × 10⁻¹⁶ Ω m² in the ab plane and 11.4 along c, with a harmonic mean of 27.2.", "The mean plasma frequency is 1.76 eV for the majority spin and 1.75 eV for the minority spin, which add in squares. In these sums the two spins have 0.15 and 0.51 states per eV and atom, with root-mean-square velocities of 4.58 and 2.48 × 10⁵ m/s. With one relaxation time, the current's spin polarisation is 1%, in favour of the majority spin.", "Its free electrons move almost only along one direction. Such a metal often opens a gap by a Peierls distortion, which needs a larger cell or less symmetry than the relaxation allows."]}, "run_times": {"this_property": ["r²SCAN single point with band energies, 3 runs (9 atoms, 468 k-points, spin-polarised): from 23 s (bands at 49 k-points) to 40 s (bands at 320 k-points) on 16 vCPUs (AMD EPYC), summing to 87 s.", "BoltzTraP2, band interpolation and Boltzmann transport, 2 runs (9 atoms, 13 bands): 7 s (49 irreducible k-points) and 7 s (90 irreducible k-points) on 4 vCPUs (Intel Xeon).", "Together these used 24 vCPU-minutes."]}}